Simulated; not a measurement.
{"title": "The residual resistivity of Hf2Si (CuAl2 type) with Si on sites of Hf, 6.2 for each 100 of all its sites, which is 9% of its Hf sites", "composition, at.%": {"Hf": 60.5, "Si": 39.5}, "the perfect crystal": "Hf2Si (CuAl2 type), I4/mcm (140)", "series": ["The residual resistivity of Hf2Si (CuAl2 type) with Si on sites of Hf", "The residual resistivity of Hf2Si (CuAl2 type) with defects, about 6 for each 100 of all the crystal's sites", "The residual resistivity of silicides with Si on sites of the other element, about 6 for each 100 of all the crystal's sites"], "method": "The Kubo–Greenwood formula, summed by our own script on the levels and velocities of plane-wave PAW DFT in VASP 6.6.1, in r²SCAN, PBEsol and LDA, all on structures that PBEsol relaxed at 400 eV on 2×2×2 k-points. Each method has one self-consistent run on each cell, on 8 other inequivalent k-points, at 400 eV, with a Gaussian smearing of 0.1 eV and the PBE PAW datasets Si and Hf_pv. The runs have no spin, and no moments were tried. A periodic cell conducts perfectly by itself, so each one's conductivity, as a mean over directions, was summed with an added scattering rate η of 0.1 to 0.5 eV (a Lorentzian's half width), and fitted to 1/(ρ + aη) + cη. The result is the cells' mean ρ, and the extrapolation is our own. The atoms are at rest, so it leaves out phonons, as well as grain boundaries, surfaces, spin–orbit coupling and localisation beyond the cell.", "structures found by": "Three supercells of different shapes each had 140 Hf and 70 Si sites. In each, 13 random Hf atoms were replaced by Si. Each cell was shaken and relaxed on the learned potential PET-MAD, and PBEsol then relaxed its atoms and its cell. The disorder is frozen in, and wasn't annealed. We didn't calculate whether the crystal would hold so much, or would hold it in this form, so a real film may instead have other defects, clusters or a second phase.", "our tests": "We compared about 680 of our results with about 3 defects for each 100 sites, in PBEsol, with the dilute limit by another method and program, which they needn't match exactly. In hosts with ample carriers, about 530 defects with no spin gave a median of 0.99 times that limit, with four fifths between 0.78 and 1.22 times, and all between 0.3 and 2.5. Another 70 weak scatterers, whose limit is under 5 µΩ·cm, gave 0.8 to 2.3 times, and 34 that were run with spin 0.2 to 1.9. In semimetals and other hosts with few carriers, 46 gave 0.1 to 3.3 times. That leaves out the cases that we call unresolved and ten whose guests lay in another place, and no larger amount was compared. The functionals share these errors, so their spread is no bound on them.", "lab check": "This method narrowly passed its lab check on crystals. r²SCAN (or PBEsol, for three with moments) was off by a factor of 1.32 on average, where our limit for passing is 1.35, against the measured residual resistivities of 21 crystals with 2 to 26% of vacancies or solutes. It gave 0.6 to 1.3 times the measured value, but 3.5 times for one nitride whose perfect crystal is unstable. It put in the right order all ten pairs that differ only in amount, and whose measured values differ by over 20%. None had interstitials or exchanged atoms, and none was of NiAl, TiN, Ru, Mo, Rh or Ir.", "results": {"r²SCAN": {"the residual resistivity, in µΩ·cm": 102, "the same from each cell alone, µΩ·cm": [92.4, 111, 103], "the same from η of 0.2 to 0.6 eV, µΩ·cm": 111, "the same for the perfect crystal, which should give zero, µΩ·cm": 8.5, "states at the Fermi level, per eV and atom": 0.37, "the perfect crystal's states there": 0.4}, "PBEsol": {"the residual resistivity, in µΩ·cm": 104, "the same from each cell alone, µΩ·cm": [92.4, 110, 110], "the same from η of 0.2 to 0.6 eV, µΩ·cm": 113, "the same for the perfect crystal, which should give zero, µΩ·cm": 8.7, "states at the Fermi level, per eV and atom": 0.42, "the perfect crystal's states there": 0.44}, "LDA": {"the residual resistivity, in µΩ·cm": 107, "the same from each cell alone, µΩ·cm": [94.2, 112, 114], "the same from η of 0.2 to 0.6 eV, µΩ·cm": 116, "the same for the perfect crystal, which should give zero, µΩ·cm": 8.4, "states at the Fermi level, per eV and atom": 0.43, "the perfect crystal's states there": 0.44}}, "the methods' range, as % of their mean": 5, "the resistivity over the number of defects for each 100 of all the sites, µΩ·cm": {"r²SCAN": 16, "PBEsol": 17, "LDA": 17}, "each element's rough share of the states at the Fermi level within the atoms' spheres, in r²SCAN, %": {"Hf": 92, "Si": 8}, "the relaxed cells, in PBEsol": {"density, g/cm³": 11.1, "the perfect crystal's density, g/cm³": 11.7, "swelling over the perfect crystal with as many sites, % by volume (unsure by 0.5 points or more)": -1.7, "the largest principal strain of any cell against the perfect crystal, at equal volumes, % (unsure by up to 2 points)": 0.5, "rms move of the atoms from their sites, Å": 0.12, "shortest and typical distance from an atom of the first element to the nearest of the second, Å": {"Si–Si": [2.38, 2.53], "Si–Hf": [2.66, 2.73], "Hf–Hf": [2.83, 2.9]}}, "the first cell": {"vectors, Å": [[-12.966, -6.441, 5.083], [-6.519, 12.966, -5.07], [-3.219, -9.725, -12.729]], "atoms, Å": [["Si", -7.19, 2.21, -12.95], ["Si", -19.39, -6.49, -8.93], ["Si", -6.44, -0.02, -11.45], ["Si", -17.31, -0.72, -10.18], ["Si", -16.22, -3.21, -11.47], ["Si", -16.19, -3.26, -8.93], ["Si", -11.01, 0.73, -12.86], ["Si", -13.09, -0.04, -13.99], ["Si", -13.06, -0.03, -11.41], ["Si", -16.21, -9.7, -6.37], ["Si", -16.17, -9.73, -3.82], ["Si", -12.94, -6.47, -8.94], ["Si", -12.94, -6.47, -6.37], ["Si", -9.72, -3.16, -11.45], ["Si", -9.74, -3.17, -8.91], ["Si", -9.69, -9.71, -6.34], ["Si", -16.22, 3.23, -8.86], ["Si", -6.46, -6.47, -8.87], ["Si", -6.47, -6.48, -6.33], ["Si", -19.52, 0.04, -8.89], ["Si", -19.51, 0.02, -6.36], ["Si", -17.32, -1.04, -5.47], ["Si", -16.19, -3.27, -6.41], ["Si", -16.22, -3.27, -3.86], ["Si", -8.99, 1.15, -9.77], ["Si", -13.01, 0.0, -8.89], ["Si", -13.09, -0.03, -6.35], ["Si", -9.75, 3.28, -11.37], ["Si", -9.83, 3.33, -8.77], ["Si", -12.95, -6.47, -3.82], ["Si", -12.96, -6.47, -1.28], ["Si", -5.42, -2.44, -7.64], ["Si", -9.72, -3.2, -6.37], ["Si", -9.72, -3.2, -3.82], ["Si", -6.53, 0.02, -8.93], ["Si", -6.51, 0.04, -6.38], ["Si", -6.47, -6.47, -3.74], ["Si", -13.03, 6.62, -6.3], ["Si", -3.21, -3.29, -6.34], ["Si", -3.26, -3.23, -3.81], ["Si", -6.52, 6.49, -8.84], ["Si", -6.52, 6.54, -6.35], ["Si", -14.19, 3.84, -5.08], ["Si", -16.32, 3.11, -6.34], ["Si", -16.32, 3.11, -3.77], ["Si", -15.11, -1.17, -2.58], ["Si", -4.39, 5.74, -4.81], ["Si", -16.22, -3.24, -1.3], ["Si", -3.22, 3.25, -3.85], ["Si", -11.66, 2.16, -5.03], ["Si", -13.04, 0.06, -3.85], ["Si", -12.97, 0.1, -1.3], ["Si", -10.8, 5.89, -5.05], ["Si", -9.61, 3.27, -6.31], ["Si", -9.6, 3.29, -3.82], ["Si", -12.96, -6.45, 1.26], ["Si", -12.95, -6.45, 3.82], ["Si", -7.43, -2.24, -0.01], ["Si", -9.77, -3.23, -1.29], ["Si", -9.78, -3.23, 1.26], ["Si", -6.47, 0.01, -3.82], ["Si", -6.43, 0.05, -1.28], ["Si", -9.76, 9.76, -6.32], ["Si", -9.77, 9.75, -3.79], ["Si", -16.22, 3.22, -1.29], ["Si", -19.43, -6.46, -11.47], ["Si", -13.03, 6.62, -3.82], ["Si", -13.03, 6.54, -1.32], ["Si", -12.99, 0.05, 1.22], ["Si", -16.21, -9.69, -8.95], ["Si", -14.01, -4.16, -12.86], ["Si", -9.7, 3.26, -1.32], ["Si", -12.91, -6.48, -11.47], ["Si", -6.56, 6.57, -3.76], ["Si", -9.72, -3.17, -13.95], ["Si", -12.96, -12.93, -8.93], ["Si", -12.99, -12.91, -6.39], ["Si", -9.66, -9.66, -11.45], ["Si", -9.7, -9.7, -8.9], ["Si", -3.23, 3.28, -1.28], ["Si", -6.45, -6.45, -11.44], ["Si", -9.72, 3.23, -16.5], ["Si", -9.72, 3.26, -13.94], ["Hf", -18.4, -4.26, -10.21], ["Hf", -17.2, -5.47, -7.66], ["Hf", -15.14, -5.42, -10.28], ["Hf", -15.26, -0.99, -12.69], ["Hf", -13.97, -2.25, -10.21], ["Hf", -12.02, -2.26, -12.71], ["Hf", -11.93, 2.21, -15.19], ["Hf", -14.01, 2.22, -12.69], ["Hf", -8.69, 1.06, -15.15], ["Hf", -15.17, -7.49, -7.65], ["Hf", -17.25, -7.5, -5.04], ["Hf", -13.98, -8.69, -5.1], ["Hf", -11.92, -8.69, -7.64], ["Hf", -11.93, -4.25, -10.21], ["Hf", -13.98, -4.26, -7.67], ["Hf", -10.73, -5.43, -7.64], ["Hf", -8.67, -5.39, -10.16], ["Hf", -8.75, -0.85, -12.66], ["Hf", -10.75, -0.89, -10.21], ["Hf", -7.49, -2.19, -10.15], ["Hf", -18.41, -8.65, -7.63], ["Hf", -8.69, -7.48, -7.6], ["Hf", -10.72, -7.49, -5.07], ["Hf", -13.99, 4.26, -10.08], ["Hf", -11.94, 4.27, -12.66], ["Hf", -5.45, -4.24, -10.13], ["Hf", -7.49, -4.22, -7.62], ["Hf", -4.24, -5.5, -7.61], ["Hf", -15.17, -11.92, -5.1], ["Hf", -11.95, -10.71, -5.1], ["Hf", -13.99, -10.73, -2.54], ["Hf", -17.29, 0.98, -7.66], ["Hf", -15.22, 1.03, -10.13], ["Hf", -15.25, -1.06, -7.65], ["Hf", -14.0, -2.22, -5.07], ["Hf", -11.96, -2.18, -7.63], ["Hf", -11.95, 2.21, -10.16], ["Hf", -14.02, 2.21, -7.53], ["Hf", -10.85, 1.12, -7.53], ["Hf", -8.72, 5.44, -12.68], ["Hf", -10.78, 5.47, -10.07], ["Hf", -7.55, 4.26, -10.15], ["Hf", -18.42, -2.2, -7.72], ["Hf", -11.95, -4.23, -5.08], ["Hf", -14.0, -4.26, -2.57], ["Hf", -10.72, -5.47, -2.55], ["Hf", -8.68, -5.44, -5.06], ["Hf", -8.77, -0.93, -7.63], ["Hf", -10.78, -0.97, -5.09], ["Hf", -7.49, -2.19, -5.11], ["Hf", -18.42, -4.21, -5.15], ["Hf", -7.49, 2.25, -7.68], ["Hf", -4.27, 1.01, -7.66], ["Hf", -15.2, -5.47, -5.1], ["Hf", -5.46, -4.24, -5.09], ["Hf", -7.51, -4.19, -2.52], ["Hf", -10.79, 7.55, -7.55], ["Hf", -8.73, 7.48, -10.12], ["Hf", -15.18, -7.49, -2.55], ["Hf", -4.29, -1.04, -5.15], ["Hf", -13.98, -8.68, 0.0], ["Hf", -11.94, -8.7, -2.54], ["Hf", -18.49, 2.21, -5.05], ["Hf", -7.56, 8.71, -7.6], ["Hf", -17.16, 0.85, -2.46], ["Hf", -15.36, 0.84, -5.03], ["Hf", -8.63, -7.58, -2.39], ["Hf", -10.75, -7.55, 0.0], ["Hf", -11.96, 4.32, -7.26], ["Hf", -13.99, -2.16, -0.07], ["Hf", -11.96, -2.16, -2.56], ["Hf", -13.96, 2.31, -2.64], ["Hf", -10.75, 1.08, -2.61], ["Hf", -8.67, 1.04, -5.07], ["Hf", -8.72, 5.5, -7.56], ["Hf", -7.42, 4.3, -5.07], ["Hf", -5.41, 4.3, -7.67], ["Hf", -11.97, -4.23, -0.02], ["Hf", -13.99, -4.22, 2.53], ["Hf", -10.72, -5.47, 2.54], ["Hf", -8.75, -5.43, 0.0], ["Hf", -8.68, -1.0, -2.51], ["Hf", -10.78, -0.96, -0.04], ["Hf", -5.46, -2.18, -2.52], ["Hf", -5.46, 2.23, -5.12], ["Hf", -7.45, 2.24, -2.54], ["Hf", -4.24, 1.05, -2.57], ["Hf", -15.2, -5.44, -0.02], ["Hf", -2.22, -1.01, -2.55], ["Hf", -4.22, -0.97, 0.01], ["Hf", -7.54, 10.75, -5.04], ["Hf", -18.46, 4.29, -2.52], ["Hf", -15.15, 5.39, -2.66], ["Hf", -17.23, 5.49, 0.01], ["Hf", -13.99, 4.29, -0.07], ["Hf", -11.89, 4.36, -2.8], ["Hf", -12.02, 8.81, -5.06], ["Hf", -14.05, 8.78, -2.56], ["Hf", -10.81, 7.5, -2.55], ["Hf", -8.72, 7.56, -5.05], ["Hf", -11.92, 2.28, -0.06], ["Hf", -17.2, -7.46, -10.23], ["Hf", -13.96, -8.69, -10.23], ["Hf", -8.69, 1.05, -0.02], ["Hf", -8.73, 5.5, -2.54], ["Hf", -10.68, -5.45, -12.73], ["Hf", -5.44, 4.33, -2.56], ["Hf", -5.5, 8.73, -5.07], ["Hf", -10.79, -0.98, -15.21], ["Hf", -7.52, -2.17, -15.24], ["Hf", -15.24, 1.0, -0.04], ["Hf", -11.9, -10.74, -10.25], ["Hf", -13.97, -10.7, -7.67], ["Hf", -10.74, -11.92, -7.63], ["Hf", -8.69, -11.89, -10.2], ["Hf", -8.66, -7.47, -12.73], ["Hf", -10.7, -7.47, -10.19], ["Hf", -7.45, -8.69, -10.16], ["Hf", -5.42, -8.68, -12.71], ["Hf", -15.22, -0.96, 2.47], ["Hf", -7.5, -4.22, -12.72], ["Hf", -17.2, -11.9, -7.65], ["Hf", -11.96, -2.18, 2.51], ["Hf", -15.17, -13.95, -7.65], ["Hf", -4.23, -7.51, -10.16], ["Hf", -20.47, -2.21, -10.15], ["Hf", -18.42, -2.18, -12.69]]}, "run_times": ["relaxations with the learned potential PET-MAD, and not DFT, 4 runs (210 atoms): 16 to 48 s each on 4 vCPUs (Intel Xeon).", "PBEsol relaxation, in VASP, 7 runs (210 atoms): 1,317 to 8,447 s each on 32 vCPUs (AMD EPYC, Intel Xeon).", "r²SCAN single point with optical matrix elements, in VASP, 6 runs (210 atoms): 4,093 to 6,136 s each on 32 vCPUs (AMD EPYC, Intel Xeon).", "PBEsol single point with optical matrix elements, in VASP, 6 runs (210 atoms): 1,766 to 4,727 s each on 32 vCPUs (AMD EPYC, Intel Xeon).", "LDA single point with optical matrix elements, in VASP, 6 runs (210 atoms): 1,528 to 4,373 s each on 32 vCPUs (AMD EPYC, Intel Xeon)."]}